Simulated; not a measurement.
{"formula": "Ge2SeS", "space_group": "Pmc2_1", "property": "surface energy and band edges", "of": {"face": "(1 1 0)", "termination": "SeS, with Ge at 0.33 Å beneath it as cut"}, "method": {"name": "r²SCAN+rVV10 on a slab, with HSE06 for the band edges that are marked so", "program": "dft", "known_error": "In our tests on ten faces, ionisation energies were on average 0.4 eV off in HSE06 and 0.8 in r²SCAN, and up to 1.1 and 1.7 too low (MgO), and seven faces' affinities 0.3 and 0.4 eV off on average, and up to 0.9 and 1.2; the surface energy is untested."}, "notes": ["The band edges are the crystal's own, and leave out the face's states in the gap.", "Layers, chains or molecules can stay where the learned potential left them, with forces under the limit, so the outer atoms' moves are unsure.", "The cut breaks 3.2 Ge–S (2.45 Å) and 3.2 Ge–Se (2.54 Å) bonds per nm², for the two new faces together.", "The slab is bare and stoichiometric. A learned potential (PET-OMat) chose its cut and starting positions, from which r²SCAN+rVV10 relaxed it, with its middle held. A reconstruction may have been missed.", "The remaining notes are on the crystal's structure and ground state.", "The gap in r²SCAN+rVV10 is typically 20 to 30% too narrow, by our tests."], "caution": "Some of these results are doubtful; see the notes after them.", "values": {"surface_energy_J_per_m2": 0.49, "ionisation_energy_eV": 5.47, "electron_affinity_eV": 4.23, "ionisation_energy_hse06_eV": 5.57, "electron_affinity_hse06_eV": 4.01, "gap_at_face_eV": 1.06, "filled_surface_states_above_valence_top_eV": 0.18, "tensile_surface_stress_averaged_over_directions_N_per_m": 0.1, "outer_atoms_move_out_from_slab_middle_A": {"S": -0.21, "Se": 0.18}}, "measured": ["Measured on Ge2SeS (alloy, Pnma): ionisation energy 5.6 eV (XPS)."], "structure": {"cell": {"a": 3.703, "b": 4.499, "c": 10.748}, "sites": [["Ge", "2a", 0, 0.1086, 0], ["Ge", "2b", 0.5, 0.3558, 0.2485], ["Se", "2a", 0, 0.2617, 0.7685], ["S", "2b", 0.5, 0.2392, 0.4682]], "relaxed_in": "r²SCAN+rVV10", "starting_structure": "a calculated one from the Materials Project", "slab": {"atoms": 48, "thickness_A": 17.2, "surface_cell": {"a": 5.83, "b": 10.75, "gamma": 90.0}}}, "ground_state": {"method": "r²SCAN+rVV10", "program": "dft", "energy_above_hull_meV_per_atom": 31, "magnetic_order": "none"}, "notes_on_the_results": {"notes": ["Relaxing forms new Ge–Se bonds of 2.51 Å in place of severed ones.", "It moves Ge atoms by up to 1.1 Å, so the values are of a face that has rearranged, and may no longer end as it was cut.", "The surface energy isn't converged with thickness: a thinner slab gives 0.41 J/m²."]}, "run_times": {"this_property": ["The learned potential PET-OMat, first guess at the structure, which DFT may not use (8 atoms): 10 s on 4 vCPUs (Intel Xeon).", "The learned potential PET-OMat, screening and relaxations of candidate slabs, 4 runs (at most 128 atoms): from 47 s (1 face) to 2.8 min (12 faces) on 16 vCPUs, summing to 5.5 min.", "r²SCAN+rVV10 single point, 8 runs: from 10 s (8 atoms, 90 k-points) to 48 s (24 atoms, 12 k-points, cell with vacuum) on 4 vCPUs (AMD EPYC), summing to 2.9 min.", "r²SCAN+rVV10 single point, 9 runs: from 14 s (32 atoms, 6 k-points, cell with vacuum) to 99 s (40 atoms, 60 k-points, cell with vacuum) on 16 vCPUs (AMD EPYC), summing to 4.6 min.", "r²SCAN+rVV10 relaxation in a fixed cell, 6 runs (cell with vacuum): from 27 s (32 atoms, 6 k-points, 7 steps) to 89 s (48 atoms, 6 k-points, 15 steps) on 16 vCPUs (AMD EPYC), summing to 4.6 min.", "r²SCAN+rVV10 single point with band energies, 3 runs (cell with vacuum): from 54 s (40 atoms, 12 k-points, bands at 21 k-points) to 62 s (48 atoms, 8 k-points, bands at 18 k-points) on 16 vCPUs (AMD EPYC), summing to 2.9 min.", "r²SCAN+rVV10 single point with band energies, 2 runs (8 atoms, bands at 1 k-point): 9 s (36 k-points) and 12 s (96 k-points) on 4 vCPUs (AMD EPYC).", "HSE06 single point with band energies (8 atoms, 96 k-points, bands at 4 k-points): 41 s on 16 vCPUs (AMD EPYC).", "HSE06 single point, 3 runs (cell with vacuum): from 3.5 min (24 atoms, 4 k-points) to 16 min (32 atoms, 6 k-points) on 16 vCPUs (AMD EPYC), summing to 24 min.", "Together these used 12 vCPU-hours.", "These runs were for 4 cuts of its faces together."]}}